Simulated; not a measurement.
{"series": "A free film of monoclinic (P2₁/c) HfO2 with (-101) faces, at its crystal's own lattice, bare", "what_changes": "the thickness", "about": "These values are gathered from the members' own records, and the series may have further members that aren't given here. A pair of members is compared in the methods that have both. The methods disagree on it if two put it in opposite orders, each by more than any stated margin, and it's otherwise too close to tell if one is within that margin. Signs are counted likewise. A percentage is null where the mean size is within the margin. Agreement between methods doesn't show that they're right.", "quantities": [{"quantity": "the mean surface energy of its two faces, in J/m²", "methods_and_checks": ["Single points, in VASP unless another code is named, on r²SCAN+rVV10 structures that the learned potential PET-MAD searched, at 0 K with static nuclei. One-shot HSE06 is HSE06's energy and levels on r²SCAN+rVV10's orbitals, without self-consistency. r²SCAN+rVV10's bare surface energies, as means over Wulff shapes, against 17 measured on oxides, nearly all by calorimetry on powders: 28% off on average (our mark is 25%), and 7 are too large in size; the changes between them are 79% off (mark 50%), and 37 of 49 go the right way. This missed our marks. The measurements disagree too: monoclinic ZrO2 has 3.45 J/m² by its heat of solution (Radha et al., 2009), and 1.93 by that of adsorbing water (Drazin and Castro, 2015). r²SCAN+rVV10's shifts of the outer atoms, against 18 from diffraction on TiO2, Al2O3, MgO and ZnO: 64% off on average (our mark is 40%), and 12 are too large in size; 16 of 18 have the right sign. This missed our marks. A search with twice the effort, from another seed, found a lower form, by over 0.02 J/m², in 0 of 40 bare films that keep their phase. The largest gain was 0.00 J/m², or 0% of their mean surface energy. The records give the forms so found, but a film with no such start may have missed as much."], "members": [{"member": "3 layers", "note": "It has left its phase, as it was cut."}, {"member": "4 layers", "note": "It has left its phase, as it was cut."}, {"member": "5 layers", "r²SCAN+rVV10": 1.85, "r²SCAN": 1.614, "PBEsol": 1.496, "LDA": 1.718, "one-shot HSE06": 1.47, "HSE06": 1.464}, {"member": "6 layers", "r²SCAN+rVV10": 1.788, "r²SCAN": 1.584, "PBEsol": 1.442, "LDA": 1.606, "one-shot HSE06": 1.448, "HSE06": 1.443}, {"member": "7 layers", "r²SCAN+rVV10": 1.848, "r²SCAN": 1.616, "PBEsol": 1.495, "LDA": 1.711, "one-shot HSE06": 1.474, "HSE06": 1.469}, {"member": "8 layers", "r²SCAN+rVV10": 1.85, "r²SCAN": 1.616, "PBEsol": 1.496, "LDA": 1.713, "one-shot HSE06": 1.473, "HSE06": 1.467}, {"member": "10 layers", "r²SCAN+rVV10": 1.85, "r²SCAN": 1.615, "PBEsol": 1.495, "LDA": 1.713, "one-shot HSE06": 1.472}, {"member": "12 layers", "r²SCAN+rVV10": 1.85, "r²SCAN": 1.613, "PBEsol": 1.494, "LDA": 1.714, "one-shot HSE06": 1.469}, {"member": "16 layers", "r²SCAN+rVV10": 1.849, "r²SCAN": 1.613, "PBEsol": 1.494, "LDA": 1.711, "one-shot HSE06": 1.468}], "agreement": {"margin": 0.02, "all methods": {"on_each_member's_sign": {"agree": 7, "disagree": 0}, "on_each_pair's_order": {"agree": 5, "disagree": 0, "too_close_to_tell": 16}}, "r²SCAN against r²SCAN+rVV10": {"on_each_member's_sign": {"agree": 7, "disagree": 0}, "on_each_pair's_order": {"agree": 6, "disagree": 0, "too_close_to_tell": 15}, "mean_difference": -0.231, "mean_absolute_difference_as_percent_of_the_mean_size": 12.5, "mean_absolute_difference_in_changes_between_members_as_percent_of_their_mean_size": null}, "PBEsol against r²SCAN+rVV10": {"on_each_member's_sign": {"agree": 7, "disagree": 0}, "on_each_pair's_order": {"agree": 6, "disagree": 0, "too_close_to_tell": 15}, "mean_difference": -0.353, "mean_absolute_difference_as_percent_of_the_mean_size": 19.2, "mean_absolute_difference_in_changes_between_members_as_percent_of_their_mean_size": null}, "LDA against r²SCAN+rVV10": {"on_each_member's_sign": {"agree": 7, "disagree": 0}, "on_each_pair's_order": {"agree": 6, "disagree": 0, "too_close_to_tell": 15}, "mean_difference": -0.143, "mean_absolute_difference_as_percent_of_the_mean_size": 7.8, "mean_absolute_difference_in_changes_between_members_as_percent_of_their_mean_size": null}, "one-shot HSE06 against r²SCAN+rVV10": {"on_each_member's_sign": {"agree": 7, "disagree": 0}, "on_each_pair's_order": {"agree": 5, "disagree": 0, "too_close_to_tell": 16}, "mean_difference": -0.373, "mean_absolute_difference_as_percent_of_the_mean_size": 20.3, "mean_absolute_difference_in_changes_between_members_as_percent_of_their_mean_size": null}, "HSE06 against r²SCAN+rVV10": {"on_each_member's_sign": {"agree": 4, "disagree": 0}, "on_each_pair's_order": {"agree": 3, "disagree": 0, "too_close_to_tell": 3}, "mean_difference": -0.373, "mean_absolute_difference_as_percent_of_the_mean_size": 20.4, "mean_absolute_difference_in_changes_between_members_as_percent_of_their_mean_size": 67.6}}}, {"quantity": "the film's energy over the compound's usual crystal, in meV per cation", "methods_and_checks": ["Single points, in VASP unless another code is named, on r²SCAN+rVV10 structures that the learned potential PET-MAD searched, at 0 K with static nuclei. One-shot HSE06 is HSE06's energy and levels on r²SCAN+rVV10's orbitals, without self-consistency. r²SCAN+rVV10's bare surface energies, as means over Wulff shapes, against 17 measured on oxides, nearly all by calorimetry on powders: 28% off on average (our mark is 25%), and 7 are too large in size; the changes between them are 79% off (mark 50%), and 37 of 49 go the right way. This missed our marks. The measurements disagree too: monoclinic ZrO2 has 3.45 J/m² by its heat of solution (Radha et al., 2009), and 1.93 by that of adsorbing water (Drazin and Castro, 2015). r²SCAN+rVV10's shifts of the outer atoms, against 18 from diffraction on TiO2, Al2O3, MgO and ZnO: 64% off on average (our mark is 40%), and 12 are too large in size; 16 of 18 have the right sign. This missed our marks. A search with twice the effort, from another seed, found a lower form, by over 0.02 J/m², in 0 of 40 bare films that keep their phase. The largest gain was 0.00 J/m², or 0% of their mean surface energy. The records give the forms so found, but a film with no such start may have missed as much."], "members": [{"member": "3 layers", "note": "It has left its phase, as it was cut.", "r²SCAN+rVV10": 1194.2, "r²SCAN": 1036.6, "PBEsol": 948.2, "LDA": 1092.5, "one-shot HSE06": 930.1, "HSE06": 926.2}, {"member": "4 layers", "note": "It has left its phase, as it was cut.", "r²SCAN+rVV10": 944.1, "r²SCAN": 834.7, "PBEsol": 756.2, "LDA": 845.4, "one-shot HSE06": 762.6, "HSE06": 760.2}, {"member": "5 layers", "r²SCAN+rVV10": 801.2, "r²SCAN": 699.0, "PBEsol": 647.9, "LDA": 744.1, "one-shot HSE06": 636.5, "HSE06": 634.0}, {"member": "6 layers", "r²SCAN+rVV10": 645.1, "r²SCAN": 571.6, "PBEsol": 520.2, "LDA": 579.7, "one-shot HSE06": 522.5, "HSE06": 520.8}, {"member": "7 layers", "r²SCAN+rVV10": 571.6, "r²SCAN": 499.8, "PBEsol": 462.3, "LDA": 529.1, "one-shot HSE06": 456.0, "HSE06": 454.3}, {"member": "8 layers", "r²SCAN+rVV10": 500.7, "r²SCAN": 437.3, "PBEsol": 404.7, "LDA": 463.7, "one-shot HSE06": 398.5, "HSE06": 397.1}, {"member": "10 layers", "r²SCAN+rVV10": 400.6, "r²SCAN": 349.7, "PBEsol": 323.7, "LDA": 370.9, "one-shot HSE06": 318.6}, {"member": "12 layers", "r²SCAN+rVV10": 333.8, "r²SCAN": 291.1, "PBEsol": 269.5, "LDA": 309.3, "one-shot HSE06": 265.0}, {"member": "16 layers", "r²SCAN+rVV10": 250.2, "r²SCAN": 218.3, "PBEsol": 202.1, "LDA": 231.5, "one-shot HSE06": 198.6}], "agreement": {"margin": 3.0, "all methods": {"on_each_member's_sign": {"agree": 9, "disagree": 0}, "on_each_pair's_order": {"agree": 36, "disagree": 0}}, "r²SCAN against r²SCAN+rVV10": {"on_each_member's_sign": {"agree": 9, "disagree": 0}, "on_each_pair's_order": {"agree": 36, "disagree": 0}, "mean_difference": -78.2, "mean_absolute_difference_as_percent_of_the_mean_size": 12.5, "mean_absolute_difference_in_changes_between_members_as_percent_of_their_mean_size": 12.4}, "PBEsol against r²SCAN+rVV10": {"on_each_member's_sign": {"agree": 9, "disagree": 0}, "on_each_pair's_order": {"agree": 36, "disagree": 0}, "mean_difference": -123.0, "mean_absolute_difference_as_percent_of_the_mean_size": 19.6, "mean_absolute_difference_in_changes_between_members_as_percent_of_their_mean_size": 20.5}, "LDA against r²SCAN+rVV10": {"on_each_member's_sign": {"agree": 9, "disagree": 0}, "on_each_pair's_order": {"agree": 36, "disagree": 0}, "mean_difference": -52.8, "mean_absolute_difference_as_percent_of_the_mean_size": 8.4, "mean_absolute_difference_in_changes_between_members_as_percent_of_their_mean_size": 9.9}, "one-shot HSE06 against r²SCAN+rVV10": {"on_each_member's_sign": {"agree": 9, "disagree": 0}, "on_each_pair's_order": {"agree": 36, "disagree": 0}, "mean_difference": -128.0, "mean_absolute_difference_as_percent_of_the_mean_size": 20.4, "mean_absolute_difference_in_changes_between_members_as_percent_of_their_mean_size": 21.0}, "HSE06 against r²SCAN+rVV10": {"on_each_member's_sign": {"agree": 6, "disagree": 0}, "on_each_pair's_order": {"agree": 15, "disagree": 0}, "mean_difference": -161.0, "mean_absolute_difference_as_percent_of_the_mean_size": 20.7, "mean_absolute_difference_in_changes_between_members_as_percent_of_their_mean_size": 22.5}}}, {"quantity": "the film's gap, in eV", "methods_and_checks": ["Single points, in VASP unless another code is named, on r²SCAN+rVV10 structures that the learned potential PET-MAD searched, at 0 K with static nuclei. One-shot HSE06 is HSE06's energy and levels on r²SCAN+rVV10's orbitals, without self-consistency. The crystals' ionisation energies in HSE06, one-shot or self-consistent, against 9 from photoemission on oxides and GaN: 7% off on average (our mark is 10%), and 3 are too large in size; the changes between them are 71% off (mark 50%), and 24 of 27 go the right way. This missed our marks. A search with twice the effort, from another seed, found a lower form, by over 0.02 J/m², in 0 of 40 bare films that keep their phase. The largest gain was 0.00 J/m², or 0% of their mean surface energy. The records give the forms so found, but a film with no such start may have missed as much. One-shot gaps are wider than self-consistent ones by 10% in TiO2, 32% in CeO2, and within 5% of them in our other compounds that had both."], "members": [{"member": "3 layers", "note": "It has left its phase, as it was cut.", "r²SCAN+rVV10": 4.55, "one-shot HSE06": 5.74, "HSE06": 5.62}, {"member": "4 layers", "note": "It has left its phase, as it was cut.", "r²SCAN+rVV10": 4.71, "one-shot HSE06": 5.89, "HSE06": 5.74}, {"member": "5 layers", "r²SCAN+rVV10": 4.48, "one-shot HSE06": 5.62, "HSE06": 5.51}, {"member": "6 layers", "r²SCAN+rVV10": 4.79, "one-shot HSE06": 6.04, "HSE06": 5.94}, {"member": "7 layers", "r²SCAN+rVV10": 4.55, "one-shot HSE06": 5.76, "HSE06": 5.64}, {"member": "8 layers", "r²SCAN+rVV10": 4.52, "one-shot HSE06": 5.73, "HSE06": 5.61}, {"member": "10 layers", "r²SCAN+rVV10": 4.51, "one-shot HSE06": 5.74}, {"member": "12 layers", "r²SCAN+rVV10": 4.49, "one-shot HSE06": 5.71}, {"member": "16 layers", "r²SCAN+rVV10": 4.49, "one-shot HSE06": 5.71}], "agreement": {"margin": 0.05, "all methods": {"on_each_member's_sign": {"agree": 9, "disagree": 0}, "on_each_pair's_order": {"agree": 17, "disagree": 0, "too_close_to_tell": 19}}, "one-shot HSE06 against r²SCAN+rVV10": {"on_each_member's_sign": {"agree": 9, "disagree": 0}, "on_each_pair's_order": {"agree": 17, "disagree": 0, "too_close_to_tell": 19}, "mean_difference": 1.21, "mean_absolute_difference_as_percent_of_the_mean_size": 26.4, "mean_absolute_difference_in_changes_between_members_as_percent_of_their_mean_size": 32.0}, "HSE06 against r²SCAN+rVV10": {"on_each_member's_sign": {"agree": 6, "disagree": 0}, "on_each_pair's_order": {"agree": 11, "disagree": 0, "too_close_to_tell": 4}, "mean_difference": 1.08, "mean_absolute_difference_as_percent_of_the_mean_size": 23.4, "mean_absolute_difference_in_changes_between_members_as_percent_of_their_mean_size": 37.7}}}, {"quantity": "the crystal's ionisation energy through the film's faces, as their mean, in eV", "methods_and_checks": ["Single points, in VASP unless another code is named, on r²SCAN+rVV10 structures that the learned potential PET-MAD searched, at 0 K with static nuclei. One-shot HSE06 is HSE06's energy and levels on r²SCAN+rVV10's orbitals, without self-consistency. The crystals' ionisation energies in HSE06, one-shot or self-consistent, against 9 from photoemission on oxides and GaN: 7% off on average (our mark is 10%), and 3 are too large in size; the changes between them are 71% off (mark 50%), and 24 of 27 go the right way. This missed our marks. A search with twice the effort, from another seed, found a lower form, by over 0.02 J/m², in 0 of 40 bare films that keep their phase. The largest gain was 0.00 J/m², or 0% of their mean surface energy. The records give the forms so found, but a film with no such start may have missed as much. One-shot gaps are wider than self-consistent ones by 10% in TiO2, 32% in CeO2, and within 5% of them in our other compounds that had both."], "members": [{"member": "3 layers", "note": "It has left its phase, as it was cut."}, {"member": "4 layers", "note": "It has left its phase, as it was cut."}, {"member": "5 layers", "r²SCAN+rVV10": 7.13, "one-shot HSE06": 7.87, "HSE06": 7.83}, {"member": "6 layers", "r²SCAN+rVV10": 6.82, "one-shot HSE06": 7.55, "HSE06": 7.49}, {"member": "7 layers", "r²SCAN+rVV10": 7.06, "one-shot HSE06": 7.8, "HSE06": 7.76}, {"member": "8 layers", "r²SCAN+rVV10": 7.04, "one-shot HSE06": 7.78, "HSE06": 7.74}, {"member": "10 layers", "r²SCAN+rVV10": 7.0, "one-shot HSE06": 7.73}, {"member": "12 layers", "r²SCAN+rVV10": 6.99, "one-shot HSE06": 7.73}, {"member": "16 layers", "r²SCAN+rVV10": 6.98, "one-shot HSE06": 7.72}], "agreement": {"margin": 0.05, "all methods": {"on_each_member's_sign": {"agree": 7, "disagree": 0}, "on_each_pair's_order": {"agree": 15, "disagree": 0, "too_close_to_tell": 6}}, "one-shot HSE06 against r²SCAN+rVV10": {"on_each_member's_sign": {"agree": 7, "disagree": 0}, "on_each_pair's_order": {"agree": 15, "disagree": 0, "too_close_to_tell": 6}, "mean_difference": 0.737, "mean_absolute_difference_as_percent_of_the_mean_size": 10.5, "mean_absolute_difference_in_changes_between_members_as_percent_of_their_mean_size": 4.4}, "HSE06 against r²SCAN+rVV10": {"on_each_member's_sign": {"agree": 4, "disagree": 0}, "on_each_pair's_order": {"agree": 5, "disagree": 0, "too_close_to_tell": 1}, "mean_difference": 0.693, "mean_absolute_difference_as_percent_of_the_mean_size": 9.9, "mean_absolute_difference_in_changes_between_members_as_percent_of_their_mean_size": 9.5}}}, {"quantity": "the mean surface stress, in N/m", "methods_and_checks": ["Single points, in VASP unless another code is named, on r²SCAN+rVV10 structures that the learned potential PET-MAD searched, at 0 K with static nuclei. One-shot HSE06 is HSE06's energy and levels on r²SCAN+rVV10's orbitals, without self-consistency. It hasn't been checked against measurements. A search with twice the effort, from another seed, found a lower form, by over 0.02 J/m², in 0 of 40 bare films that keep their phase. The largest gain was 0.00 J/m², or 0% of their mean surface energy. The records give the forms so found, but a film with no such start may have missed as much."], "members": [{"member": "3 layers", "note": "It has left its phase, as it was cut."}, {"member": "4 layers", "note": "It has left its phase, as it was cut."}, {"member": "5 layers", "r²SCAN+rVV10": 1.79}, {"member": "6 layers", "r²SCAN+rVV10": -1.34}, {"member": "7 layers", "r²SCAN+rVV10": 1.53}, {"member": "8 layers", "r²SCAN+rVV10": 1.65}, {"member": "10 layers", "r²SCAN+rVV10": 1.65}, {"member": "12 layers", "r²SCAN+rVV10": 1.75}, {"member": "16 layers", "r²SCAN+rVV10": 1.66}]}]}